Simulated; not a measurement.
{"formula": "La2SnS5", "space_group": "Pbam", "property": "point defect", "of": {"defect": "F on S's site", "site": ["S", "2d", 0, 0.5, 0.5]}, "method": {"name": "r²SCAN supercell at one k-point, searched from several starting structures in PBEsol, corrected for its size, and set against HSE06's band edges", "program": "VASP 6.6.1, with our DFT code for the band edges and the permittivity, and pydefect 0.10.1 for the correction", "known_error": "Twenty donors' levels were 0.15 eV from measured ones on average, but the seven deeper than 0.1 eV were 0.4 off and the worst 1.4; formation energies were 0.5 eV off for Schottky and Frenkel pairs, nearly all in halides, and a like calculation of neutral oxygen vacancies was 0.8 eV off."}, "notes": ["Charges from +1 to −1 were calculated, in a supercell of 64 atoms whose images lie 11.3 Å apart. There, at one mean-value k-point, away from Γ, VASP relaxed 13 defect structures with PBEsol, and then, with r²SCAN, the best at each charge that the defect held. A relaxation stops, often at its first step in the second functional, once it is predicted to gain under 4 meV more in the first or 8 meV in the second, and that gain is counted. One that runs out of steps may have up to 50 meV left. The size correction (after Kumagai and Oba) uses a static permittivity of 22 to 27 by axis, from our DFT code's perturbation theory with r²SCAN. That functional gives this crystal a direct gap of only 0.31 eV, so the permittivity is a rough one, from a coarse k-mesh that avoids the points of high symmetry. Of three sites it is on the one that is lowest at a charge of +1, by 0.28 and 0.92 eV in PBEsol. Its other charges were started only there, and on another site its levels may differ.", "Only the nearest neighbours are listed, so longer bonds may be left out."], "caution": "Some of these results are doubtful; see the notes after them.", "structure": {"cell": {"a": 7.978, "b": 11.352, "c": 4.024}, "sites": [["La", "4g", 0.0742, 0.3312, 0], ["Sn", "2b", 0, 0, 0.5], ["S", "2d", 0, 0.5, 0.5], ["S", "4g", 0.1867, 0.0697, 0], ["S", "4h", 0.1431, 0.7987, 0.5]], "relaxed_in": "r²SCAN", "starting_structure": "a calculated one from the Materials Project"}, "values": {"host_band_gap_eV": 0.59, "stable_charges": [1, 0], "transition_levels": [{"charges": "+1/0", "above_valence_band_eV": 0.59, "below_conduction_band_eV": 0.01, "kind": "shallow donor"}], "formation_energy_with_fermi_level_at_valence_band_top_eV": {"+1": -0.12, "0": 0.47}, "formation_energy_with_fermi_level_in_mid_gap_eV": 0.17, "growth_for_these_energies": {"favours_the_defect": "most", "chemical_potentials_from_elements_at_0_K_eV": {"F": -4.23, "S": -0.51}, "in_equilibrium_with": ["solid SnS from the Materials Project", "solid LaSF from the Materials Project"]}}, "ground_state": {"method": "r²SCAN", "program": "our DFT code", "energy_above_hull_meV_per_atom": 0, "magnetic_order": "none"}, "notes_on_the_results": {"notes": ["Aligned by the mean electrostatic potential, HSE06's valence-band top lies 0.30 eV below r²SCAN's, and its conduction-band bottom 0.08 eV above r²SCAN's, whose gap is 0.21 eV with the supercell's settings. These values leave out spin–orbit coupling, which hardly changes the ground state's gap. Unless it is said below, a deep level stays put while those edges move, so its depth changes by that edge's shift.", "The level (+1/0) is shallow: no deeper state of its electron was found by a search that began in PBEsol, and a hydrogen-like model with a calculated band mass of 0.21 free-electron masses binds it by under 0.01 eV.", "At a charge of +1, it has 2 La at 2.44 Å and 4 S at 3.25 Å, where S had 4 La at 2.84 Å and 4 S at 3.30 Å (of which 2 La are now 3.24 to 3.28 Å away), and lies 0.5 Å off the site.", "At a charge of −1 the extra electrons spread widely from each of the search's usual starting structures that settled in PBEsol, whose conduction band lies too low. So four distorted starting structures were relaxed again at a k-point where that band lies 0.25 eV higher. None gave a settled structure with those electrons localised in the gap. A DX centre isn't ruled out.", "F₂ is taken as no richer than at 1000 K and 1 bar, and all else is at 0 K. With the Fermi level less than 0.12 eV above the valence-band top its energy is below zero, so it would form until it had pushed the Fermi level back.", "The remaining notes are on the crystal's structure and ground state.", "In r²SCAN, a gap as narrow as this crystal's is often half the real one, or less."]}, "run_times": {"this_property": ["Our DFT code, r²SCAN single point (16 atoms, 24 k-points): 13 s on 4 vCPUs (AMD EPYC).", "Our DFT code, HSE06 single point with band energies, 2 runs (16 atoms, 48 k-points): 2.0 min (bands at 1 k-point) and 2.6 min (bands at 4 k-points) on 32 vCPUs (AMD EPYC).", "Our DFT code, r²SCAN single point with band energies (16 atoms, 72 k-points, bands at 4 k-points): 24 s on 4 vCPUs (AMD EPYC).", "Our DFT code, r²SCAN DFPT permittivity and Born charges with their ground state (16 atoms, 30 k-points): 2.5 min on 16 vCPUs (AMD EPYC).", "Our DFT code, r²SCAN DFPT Γ-point phonons with their ground state (16 atoms, 30 k-points): 21 min on 16 vCPUs (AMD EPYC).", "pydefect, finite-size charge corrections, 11 runs: 2 to 3 s each on 4 vCPUs (AMD EPYC), summing to 29 s.", "Its runs, timed or not, include those on the perfect crystal, and any on an element, but not those behind its hull of competing phases."]}}